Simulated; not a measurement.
{"title": "Diffusion of Y through RuAl, by Ru vacancies", "series": ["Guests in RuAl, on the Ru site", "Y in intermetallic compounds, on a host atom's site"], "method": "Plane-wave PAW DFT in our DFT code, in a neutral periodic cell of the ideal crystal, of fixed size, at 0 K, with no zero-point energy or spin–orbit coupling. The learned potential PET-MAD-S 1.6 proposed starting structures, and gives none of the values. r²SCAN relaxed them with quicker settings: a 2×2×2 k-mesh, a smearing of 0.2 eV, coarser grids, larger cores for a host's late metals, and plane waves that fade out around 390 eV. r²SCAN's energies are single points at those structures, on a 5×5×5 mesh (interpolated from a coarser one) with that cutoff at 450 eV and a search for lower electronic and magnetic states, and are extrapolated from a smearing of 0.1 eV to none. PBEsol, RPBE and optB86b-vdW gave single points on the coarse mesh, with spin only where r²SCAN has moments and with those structures stretched to each one's own lattice, and take r²SCAN's correction for the mesh.", "search": "The potential found 6 forms and tried 27 paths between them. r²SCAN then made 7 relaxations, screened the saddles that could matter by single points, and made 2 climbing-image elastic bands, from bent starts. No saddle's vibrations were calculated. The search allows one vacancy, within 5.4 Å of the guest, and at most one host atom on a wrong site, so it leaves out clusters of vacancies. This is diffusion through the perfect lattice, while in a real film grain boundaries are often much faster.", "definitions": "The migration barrier is the highest saddle of the lowest path found on which the guest can travel without end, over the defect's lowest form. The pair has to travel as a whole, so the vacancy must also get round the guest, or leave it and come back. A binding energy is positive where the two attract. The activation energies are the highest saddle over the lone guest on its site, with and without the cost of making the vacancy, and hold at low temperature while few guests are paired. But where a vacancy costs less than the binding energy, most guests on these sites are paired in equilibrium, so the one with equilibrium vacancies counts from the pair, and equals the migration barrier. Clusters aren't allowed for. A guest that prefers another sort of site has to pay that difference too. A removed host atom goes to a reservoir at either of two limits. Each is where the host meets that pure element (hexagonal close-packed Ru; face-centred cubic Al) or, if that comes first, where the other element's vacancies cost nothing. Each method has its own limits, which are named as in r²SCAN. These are outer bounds, which ignore antisites, the host's other compounds and any that the guest would form. A relaxation volume is by how much the defect would swell a free crystal, and directions are on the conventional cell's three axes.", "known_errors": "Against measurements, the main method's activation energies with equilibrium vacancies, taken at a pure element's chemical potential or midway between the two and not at these records' narrower limits, were 51% off on average (2.25 eV, and at worst 101% too high, for Mo in MoSi₂) for 10 cases in TiC, ZrC, NbC, NiAl, MoSi₂, TiSi₂, CoSi₂ and TiN, and 9 were too high. That misses our mark for the values. The other functionals erred alike. The cell's size and the search's limits explain a part. The rest, which wasn't tested, is probably that real samples are off stoichiometry, and diffuse by clusters of defects or along boundaries. So diffusion in a real film may be many decades faster. The barrier wasn't checked apart from the other terms. In tests, a final mesh 1.6 times as dense moved 9 barriers by 0.01 eV on average (0.4% of their size, and 0.03 eV at most), and 21 vacancies' formation energies by 0.03 eV on average (1.4% of their size, and 0.13 eV at most). Cells of twice the size moved 14 barriers by 0.09 eV on average (3.0% of their size, and 0.39 eV at most), and 12 vacancies' formation energies by 0.07 eV on average (2.3% of their size, and 0.29 eV at most). VASP in our DFT code's place moved 7 barriers by 0.01 eV on average (0.3% of their size, and 0.02 eV at most), and 4 vacancies' formation energies by 0.01 eV on average (0.3% of their size, and 0.02 eV at most). The search can miss a lower path or form. Of 53 routes that a test searched again, twice as hard and with other potentials, 4 ended with a saddle or a resting form over 0.1 eV lower, and 2 with one that much higher, by up to 23% of the barrier. Binding energies are less sure in proportion. The denser mesh moved 7 of them by 0.03 eV on average (9% of their size, and 0.06 eV at most), and the larger cells moved 10 by 0.04 eV (10%, and 0.14 eV at most).", "doubts": ["Some of these results are doubtful; see the notes after them."], "host": {"name": "RuAl", "structure": "CsCl type", "space_group": "Pm-3m (221)", "r²SCAN lattice constants, Å": [2.983, 2.983, 2.983], "r²SCAN bulk modulus, GPa": 220, "supercell": "108 sites, at least 12.66 Å from their images", "formation energy, eV per atom": {"r²SCAN": -0.71, "PBEsol": -0.63, "RPBE": -0.63, "optB86b-vdW": -0.63}, "r²SCAN mean Bader charges, e": {"Ru": -2.12, "Al": 2.12}, "r²SCAN chemical potentials, in eV from the pure elements'": {"Ru-rich": {"Ru": 0.0, "Al": -1.42}, "Al-rich": {"Ru": -1.42, "Al": 0.0}}}, "values": {"migration barrier, eV": {"r²SCAN": 2.18, "PBEsol": 2.2, "RPBE": 2.0, "optB86b-vdW": 2.06}, "vacancy's formation energy, eV": {"against pure Ru": {"r²SCAN": 1.78, "PBEsol": 1.76, "RPBE": 1.62, "optB86b-vdW": 1.69}, "Ru-rich": {"r²SCAN": 1.78, "PBEsol": 1.76, "RPBE": 1.62, "optB86b-vdW": 1.69}, "Al-rich": {"r²SCAN": 0.35, "PBEsol": 0.51, "RPBE": 0.35, "optB86b-vdW": 0.44}}, "activation energy with equilibrium vacancies, eV": {"Ru-rich": {"r²SCAN": 3.7, "PBEsol": 3.78, "RPBE": 3.42, "optB86b-vdW": 3.59}, "Al-rich": {"r²SCAN": 2.28, "PBEsol": 2.53, "RPBE": 2.16, "optB86b-vdW": 2.34}}, "binding energy of the lowest pair, eV": {"r²SCAN": 0.25, "PBEsol": 0.19, "RPBE": 0.19, "optB86b-vdW": 0.16}, "activation energy at a fixed concentration of vacancies, eV": {"r²SCAN": 1.93, "PBEsol": 2.02, "RPBE": 1.81, "optB86b-vdW": 1.9}, "r²SCAN binding energy of a pair 5.17 Å apart, partly with the quicker settings, eV": 0.13, "the path's highest hop that moves the guest": {"in which": "the guest moves 2.75 Å", "its top over the lowest pair, eV": {"r²SCAN": 1.18, "PBEsol": 1.14, "RPBE": 1.08, "optB86b-vdW": 1.12}}, "directions": "That barrier is for travel in all three dimensions.", "agreement": "r²SCAN, PBEsol, RPBE and optB86b-vdW put the migration barrier from 2.00 to 2.20 eV, a spread of 9% of r²SCAN's value."}, "rates": {"about": "Each is log₁₀ of a rate in s⁻¹, as ν exp(−E/kT) with that functional's energy. ν is 3.4 THz, the frequency in a sine-shaped well of the limiting hop's r²SCAN height, length and mass. That leaves out the entropy and the number of equivalent hops, which can add two or more decades, and an error of 0.1 eV is 0.75 decades at 400 °C.", "one pair's passages over the highest saddle": {"100 °C": {"r²SCAN": -16.9, "PBEsol": -17.3, "RPBE": -14.5, "optB86b-vdW": -15.2}, "400 °C": {"r²SCAN": -3.8, "PBEsol": -4.0, "RPBE": -2.4, "optB86b-vdW": -2.9}, "800 °C": {"r²SCAN": 2.3, "PBEsol": 2.2, "RPBE": 3.1, "optB86b-vdW": 2.9}}}, "the lowest form, in r²SCAN": {"form": "The guest is on a site of Ru, 0.12 Å from its centre. Empty site: Ru (2.9 Å from the guest).", "guest's nearest atoms' distances, Å": {"Al": [2.81, 2.81, 2.81, 2.81, 2.86, 2.86, 2.86, 2.86], "Ru": [2.89, 2.89, 2.89, 2.89, 3.02]}, "guest's Bader charge, e": 1.37, "guest's Bader volume, Å³": 13.9, "guest's moment, μB": 0.0, "relaxation volume, Å³": 14.3, "atoms around the guest (x y z from it, Å)": "Al 1.69 -1.69 1.48; Al -1.69 -1.69 1.48; Al -1.69 1.69 1.48; Al 1.69 1.69 1.48; Al 1.61 -1.61 -1.73; Al -1.61 -1.61 -1.73; Al 1.61 1.61 -1.73; Al -1.61 1.61 -1.73; Ru 2.89 0.00 -0.10; Ru 0.00 -2.89 -0.10; Ru 0.00 2.89 -0.10; Ru -2.89 0.00 -0.10; Ru 0.00 0.00 -3.02"}, "the highest saddle, in r²SCAN": {"on a hop in which": "an atom of Ru moves 2.95 Å", "that atom's nearest atoms' distances, Å": {"Al": [2.39, 2.39, 2.39, 2.39]}, "guest's nearest atoms' distances, Å": {"Al": [2.77, 2.78, 2.8, 2.8, 2.87, 2.87, 2.87, 2.88], "Ru": [2.88, 2.9, 2.94, 2.94, 3.02, 3.18]}, "guest's Bader charge, e": 1.37, "guest's Bader volume, Å³": 13.5, "guest's moment, μB": 0.0, "relaxation volume, Å³": 17.2, "atoms around the guest (x y z from it, Å)": "Al 1.65 -1.81 1.30; Al 1.65 1.80 1.31; Al -1.67 1.69 1.48; Al -1.67 -1.69 1.48; Al 1.62 1.62 -1.73; Al 1.61 -1.62 -1.73; Al -1.63 1.60 -1.75; Al -1.63 -1.60 -1.75; Ru -2.88 0.00 -0.10; Ru 2.90 0.00 -0.09; Ru -0.03 2.94 -0.15; Ru -0.03 -2.94 -0.15; Ru 0.01 0.00 -3.02; Ru 1.40 0.00 2.85"}, "path": {"about": "Energies here are r²SCAN's with the quicker settings, over form A, which is the lowest with the final ones. These hops can be repeated without end, and each round advances the guest by 2.11 Å along [1 0 1] on average.", "forms": {"A": {"energy, eV": 0.0, "form": "The guest is on a site of Ru, 0.12 Å from its centre. Empty site: Ru (2.9 Å from the guest)."}, "B": {"energy, eV": 0.23, "form": "The guest is on a site of Ru, 0.0 Å from its centre. Empty site: Ru (4.2 Å from the guest)."}}, "hops": [{"from": "A", "to": "B", "in which": "an atom of Ru moves 2.95 Å", "top, eV": 2.06}, {"from": "B", "to": "A", "in which": "an atom of Ru moves 2.95 Å", "top, eV": 2.06}, {"from": "A", "to": "A", "in which": "the guest moves 2.75 Å", "top, eV": 1.13}]}, "notes_on_the_results": {"doubts": ["A host atom's hop limits the path, and atoms can take wrong sites well under its top. Cycles with two host atoms on wrong sites weren't tried, so the barrier is an upper bound."]}, "run_times": ["r²SCAN relaxation of the perfect supercell, in our DFT code (108 atoms): 33 s on 16 vCPUs (AMD EPYC).", "r²SCAN single points at the full cutoff, on the fine mesh with a search for lower electronic states, and on the coarse mesh, in our DFT code, 2 runs (107 to 108 atoms): 848 to 963 s each on 16 vCPUs (AMD EPYC).", "single points in PBEsol, RPBE, optB86b-vdW, in our DFT code, 2 runs (107 to 108 atoms): 70 to 76 s each on 8 vCPUs (AMD EPYC).", "relaxations of a reference crystal or molecule in each functional, in our DFT code, 8 runs (1 to 2 atoms): 5 to 14 s each on 8 vCPUs (AMD EPYC).", "a search for forms and paths with the learned potential PET-MAD-S 1.6, which only proposes structures (107 atoms): 562 s on 8 vCPUs (AMD EPYC).", "a stretch of the search for the lowest path, which is many r²SCAN relaxations and elastic bands, in our DFT code (107 atoms): 38 s on one H100.", "r²SCAN single points at the full cutoff, on the fine mesh with a search for lower electronic states, and on the coarse mesh, in our DFT code, 5 runs (107 to 108 atoms): 44 to 56 s each on one H100.", "single points in PBEsol, RPBE, optB86b-vdW, in our DFT code, 2 runs (107 to 108 atoms): 11 to 26 s each on one H100.", "a search for single sites' forms with the learned potential PET-MAD-S 1.6, which only proposes structures, 2 runs (107 to 108 atoms): 71 to 161 s each on 4 vCPUs (AMD EPYC, Intel Xeon).", "r²SCAN relaxations of one site, in our DFT code, 2 runs (107 to 108 atoms): 47 to 70 s each on 8 vCPUs (AMD EPYC)."]}